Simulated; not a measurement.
{"material": "amorphous Al₄₂Si₄₀Hf₁₈ oxide", "family": "amorphous high-κ oxides", "design": {"base": "Al", "second": "Hf", "second_percent": 18, "third": "Si", "third_percent": 40, "fourth": null, "fourth_percent": 0, "nitrogen": 0}, "nominal_atomic_percent": {"Al": 15.05, "Hf": 6.45, "O": 64.16, "Si": 14.34}, "method": "One cell of this glass, which learned potentials quenched from the melt and DFT then relaxed. One cell's values scatter about the glass's. Springs kept the hot anions from pairing. So fast a quench leaves more disorder than a real glass has, and the composition may really crystallise or unmix. VASP then calculated the cells in r²SCAN+rVV10 at one k-point, without spin. A cell counts as relaxed if no force is over 0.15 eV/Å. A learned potential proposes how the ions follow a strain or a field, and directions in which it slides are pinned. That can leave one cell's modulus a fifth too high. The moduli are Voigt's averages, an upper bound. Neighbours are counted within 1.32 times the cation's usual distance to its three nearest anions, and their means are over the cations. The mean bond length averages each kind of bond's median. The formation energy is from the elements' crystals and molecules, whose runs had their own cutoff and k-meshes, with no correction. The electrons' responses are plain r²SCAN's. The spectrum is of independent electrons on a finer mesh, with the empty bands raised by HSE06's shift. Tauc's line is fitted where α is 30,000 to 200,000 per cm, and no gap is given where it ends well below the cells' lowest transitions. The index is at 633 nm, from ε∞ in a finite field, with that spectrum's dispersion.", "check_against_measurements": {"summary": "Against measurements on dense films and bulk glasses of oxides and oxynitrides, this method's mean error, and its root-mean-square error in a change, were: density 1% low and 5% (45 cases); Young's modulus 18% low and 21% (29 cases); index 1% high and 3% (34 cases); dielectric constant κ 3% low and 37% (76 cases); Tauc gap 13% low and 23% (31 cases, and 1 with no value). Over amorphous materials of all sorts, they were 1% high and 2% for 50 bond lengths, and 1% high and 13% for 53 coordination numbers. No formation energy or thermal conductivity was compared.", "properties": {"density": {"bar": "met", "least_change_taken_as_resolved": "12%"}, "Young's modulus": {"bar": "missed, with an error in a change of 21% (23% among films), against a bar of 11% and 64% for predicting no change", "least_change_taken_as_resolved": "26%"}, "refractive index": {"bar": "missed, with an error in a change of 4.1% among films, against a bar of 3.5% and 19% for predicting no change", "least_change_taken_as_resolved": "7%"}, "dielectric constant κ": {"bar": "missed, with an error in a change of 37% (45% among films), against a bar of 15% and 90% for predicting no change", "least_change_taken_as_resolved": "57%"}, "Tauc gap": {"bar": "missed, with an error in a change of 23%, against a bar of 9% and 39% for predicting no change", "least_change_taken_as_resolved": "26%"}, "mean bond length": {"bar": "missed, with an error in a change of 2.7% among films, against a bar of 2% and 22% for predicting no change", "least_change_taken_as_resolved": "4%"}, "mean coordination number": {"bar": "missed, with an error in a change of 13% (15% among films), against a bar of 10% and 69% for predicting no change", "least_change_taken_as_resolved": "17%"}}}, "atoms_in_the_cell": {"Al": 14, "Hf": 7, "O": 63, "Si": 14}, "density_g_per_cm3": 4.083, "youngs_modulus_gpa": 103.811, "mean_coordination": 4.571, "mean_bond_length_angstrom": 1.826, "formation_energy_ev_per_atom": -3.186, "static_dielectric_constant": 7.505, "refractive_index": 1.676, "tauc_gap_ev": 6.142, "bulk_modulus_gpa": 78.601, "shear_modulus_gpa": 40.555, "electronic_dielectric_constant": 2.762, "hse06_gap_between_levels_at_gamma_ev": 6.095, "failures": [], "structure_from_the_learned_potential": {"cubic_cell_side_angstrom": 10.735, "positions_angstrom": {"Al": [[3.615, 6.191, 8.161], [3.534, 3.156, 6.961], [2.002, 9.678, 5.864], [0.785, 4.706, 7.313], [7.26, 0.874, 4.785], [3.634, 9.248, 7.911], [6.076, 3.324, 5.114], [10.054, 5.605, 9.958], [2.28, 4.204, 9.905], [9.256, 2.548, 8.087], [4.631, 0.36, 5.333], [5.925, 0.062, 9.157], [7.469, 7.644, 2.835], [0.523, 7.03, 1.665]], "Hf": [[1.516, 1.867, 5.157], [0.495, 7.696, 7.585], [5.962, 0.137, 1.784], [3.541, 1.594, 10.064], [9.236, 3.946, 5.178], [7.587, 9.109, 6.56], [4.076, 3.375, 2.266]], "O": [[10.14, 2.215, 9.511], [10.612, 2.711, 4.579], [2.504, 5.895, 4.648], [1.26, 8.13, 5.482], [3.182, 3.146, 8.724], [7.35, 7.582, 4.573], [3.898, 5.026, 6.782], [7.023, 1.514, 0.746], [4.39, 1.351, 1.213], [7.047, 4.937, 5.398], [2.063, 10.63, 1.773], [0.446, 8.672, 1.222], [8.539, 3.63, 1.544], [10.534, 10.428, 8.837], [0.791, 0.26, 6.348], [3.42, 1.614, 6.046], [10.444, 10.615, 3.062], [3.745, 9.759, 6.189], [4.47, 4.114, 4.42], [9.682, 9.082, 6.954], [8.378, 5.284, 9.7], [2.108, 10.676, 4.351], [4.104, 7.746, 0.576], [5.412, 3.042, 6.857], [9.916, 3.893, 7.13], [6.199, 8.535, 1.951], [5.036, 6.632, 5.13], [6.369, 4.16, 0.231], [5.53, 1.889, 9.203], [10.441, 0.397, 0.627], [5.623, 1.671, 4.585], [4.425, 10.58, 3.31], [6.044, 3.15, 2.502], [4.166, 10.586, 8.929], [1.748, 0.997, 9.86], [3.467, 5.573, 9.865], [9.204, 1.113, 7.08], [6.373, 6.911, 10.388], [1.878, 9.079, 7.74], [0.672, 4.57, 9.283], [0.116, 5.913, 5.933], [4.315, 7.727, 8.238], [6.991, 7.24, 6.951], [6.261, 10.356, 5.661], [7.633, 6.134, 2.03], [5.89, 9.758, 10.693], [1.786, 3.464, 6.474], [2.863, 3.248, 0.535], [10.059, 5.784, 1.05], [2.735, 2.068, 3.305], [1.865, 6.173, 7.71], [8.663, 10.333, 5.008], [7.645, 2.94, 8.301], [0.489, 6.864, 3.354], [7.583, 0.312, 3.037], [1.856, 6.278, 0.878], [4.11, 5.305, 1.764], [10.384, 7.108, 9.178], [5.886, 4.804, 8.695], [9.391, 5.023, 3.569], [7.796, 2.567, 5.074], [8.798, 8.721, 2.69], [7.08, 9.998, 8.203]], "Si": [[8.955, 10.112, 3.423], [7.056, 3.066, 1.221], [3.942, 5.461, 5.193], [1.072, 6.67, 4.785], [0.146, 0.868, 9.898], [6.12, 3.197, 8.321], [5.67, 8.142, 0.438], [2.925, 0.425, 3.014], [3.424, 6.27, 0.663], [6.615, 6.511, 5.556], [6.816, 5.375, 9.954], [8.886, 5.136, 2.064], [10.202, 10.632, 7.273], [0.478, 10.183, 1.667]]}}, "structure_relaxed_by_dft": {"cubic_cell_side_angstrom": 10.719, "positions_angstrom": {"Al": [[3.618, 6.176, 8.152], [3.521, 3.143, 6.951], [2.003, 9.671, 5.859], [0.785, 4.703, 7.316], [7.25, 0.871, 4.784], [3.635, 9.237, 7.903], [6.066, 3.315, 5.1], [10.037, 5.588, 9.942], [2.28, 4.198, 9.904], [9.236, 2.555, 8.073], [4.621, 0.356, 5.317], [5.927, 0.075, 9.153], [7.459, 7.627, 2.829], [0.519, 7.014, 1.656]], "Hf": [[1.512, 1.865, 5.143], [0.497, 7.689, 7.569], [5.963, 0.131, 1.791], [3.535, 1.592, 10.054], [9.209, 3.951, 5.189], [7.577, 9.091, 6.549], [4.085, 3.365, 2.271]], "O": [[10.104, 2.219, 9.504], [10.584, 2.71, 4.591], [2.484, 5.872, 4.639], [1.276, 8.12, 5.477], [3.178, 3.146, 8.715], [7.332, 7.577, 4.568], [3.891, 5.014, 6.77], [7.016, 1.495, 0.729], [4.385, 1.344, 1.224], [7.031, 4.928, 5.385], [2.064, 10.623, 1.756], [0.456, 8.656, 1.21], [8.542, 3.616, 1.527], [10.498, 10.416, 8.819], [0.785, 0.259, 6.328], [3.414, 1.604, 6.037], [10.443, 10.595, 3.064], [3.745, 9.744, 6.184], [4.457, 4.1, 4.409], [9.665, 9.061, 6.936], [8.364, 5.279, 9.671], [2.114, 10.656, 4.342], [4.095, 7.744, 0.585], [5.397, 3.032, 6.837], [9.895, 3.908, 7.135], [6.195, 8.529, 1.951], [5.019, 6.625, 5.112], [6.364, 4.146, 0.217], [5.519, 1.895, 9.194], [10.412, 0.393, 0.627], [5.611, 1.667, 4.561], [4.422, 10.556, 3.31], [6.056, 3.141, 2.493], [4.165, 10.575, 8.922], [1.734, 1.009, 9.834], [3.471, 5.565, 9.857], [9.187, 1.125, 7.061], [6.362, 6.905, 10.37], [1.879, 9.075, 7.738], [0.675, 4.56, 9.277], [0.105, 5.92, 5.932], [4.317, 7.714, 8.224], [6.98, 7.22, 6.953], [6.251, 10.341, 5.656], [7.61, 6.109, 2.036], [5.877, 9.749, 10.676], [1.779, 3.459, 6.466], [2.874, 3.247, 0.544], [10.038, 5.776, 1.046], [2.726, 2.07, 3.299], [1.871, 6.16, 7.701], [8.654, 10.309, 5.008], [7.626, 2.944, 8.277], [0.471, 6.867, 3.348], [7.582, 0.309, 3.035], [1.858, 6.255, 0.887], [4.124, 5.303, 1.777], [10.375, 7.086, 9.161], [5.862, 4.808, 8.671], [9.383, 5.012, 3.569], [7.784, 2.561, 5.071], [8.795, 8.696, 2.688], [7.078, 10.001, 8.187]], "Si": [[8.952, 10.09, 3.421], [7.059, 3.05, 1.203], [3.927, 5.449, 5.181], [1.063, 6.668, 4.777], [0.133, 0.87, 9.883], [6.1, 3.197, 8.303], [5.662, 8.139, 0.434], [2.924, 0.426, 3.002], [3.429, 6.258, 0.673], [6.598, 6.503, 5.551], [6.802, 5.372, 9.926], [8.875, 5.122, 2.064], [10.177, 10.619, 7.251], [0.481, 10.167, 1.66]]}}, "run_times": ["melt and quench on the learned potential PET-MAD-S 1.6 (with VASP's single points, to correct its pressure), 6 runs (98 to 103 atoms): 5,504 to 9,118 s each on 4 vCPUs (AMD EPYC, Intel Xeon).", "r²SCAN+rVV10 relaxation in VASP, 6 runs (98 to 103 atoms): 236 to 571 s each on 16 vCPUs (AMD EPYC, Intel Xeon).", "r²SCAN response to a field in VASP, 4 runs (98 to 103 atoms): 658 to 3,553 s each on 16 vCPUs (AMD EPYC, Intel Xeon).", "r²SCAN+rVV10 force constants in VASP, 4 runs (98 to 103 atoms): 402 to 688 s each on 16 vCPUs (AMD EPYC).", "r²SCAN+rVV10 elastic constants in VASP, 6 runs (98 to 103 atoms): 611 to 1,665 s each on 16 vCPUs (AMD EPYC, Intel Xeon).", "HSE06 levels in VASP, 4 runs (98 to 103 atoms): 137 to 180 s each on 16 vCPUs (AMD EPYC, Intel Xeon).", "r²SCAN optical spectrum in VASP, 4 runs (98 to 103 atoms): 366 to 542 s each on 16 vCPUs (AMD EPYC, Intel Xeon)."]}